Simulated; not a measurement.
{"formula": "AsPO5", "space_group": "C2/c", "property": "orbital make-up of the electronic states", "method": {"name": "r²SCAN, with Löwdin's projections of the states", "program": "our DFT code", "known_error": "In our tests on 61 crystals, our DFT code and VASP agreed within 0.05 eV on a centre and 1 point on a share nine times in ten, but another choice of orbitals often changes a share by 10 to 60% of itself, and typically moves a centre by 0.1 eV, or by 0.3 for an early metal's d and 0.7 for a metal's p."}, "notes": ["Our DFT code projects the states on free atoms' orbitals, made orthogonal by Löwdin's method, and our own script averages over energy, so counts and shares are approximate.", "A shell's centre is the mean energy of the middle 80% of its filled states, over all its element's atoms, and its marks are the means around their 10% and 90% points. Its count includes its share of the bonds, so a formally empty shell has one too.", "What a shell has below the lowest energy that is counted, as in the 2s bands of N, O and F, is left out, so its count can be short.", "Energies are from the valence-band top, and states are counted down to −12 eV, or −17 for As 4s. A shell may have gaps between its marks, so its centre is a mean and needn't be a level. Weight in a distant band can pull a mark far out, and the centre too.", "The shares of the highest filled and the lowest empty state are means over any states that are degenerate with them. Those within 0.3 eV can differ, since a flatter band nearby can outweigh that state.", "The rest of the states lies in shells that aren't named, such as most elements' outer s, or in no orbital, as between the atoms.", "The remaining notes are on the crystal's structure and ground state.", "The gap in r²SCAN is typically 20 to 30% too narrow, by our tests."], "values": {"filled_shells": {"As 4s": {"electrons_per_atom": 0.6, "centre_eV": -10.79, "lower_mark_eV": -12.3, "upper_mark_eV": -5.1}, "As 4p": {"electrons_per_atom": 1.2, "centre_eV": -6.98, "lower_mark_eV": -9.5, "upper_mark_eV": -3.2}, "P 3p": {"electrons_per_atom": 1.1, "centre_eV": -5.64, "lower_mark_eV": -8.4, "upper_mark_eV": -2.4}, "O 2p": {"electrons_per_atom": 4.9, "centre_eV": -2.89, "lower_mark_eV": -7.6, "upper_mark_eV": -0.5}}, "shares_within_0.3_eV_of_the_valence_band_top_percent": {"O 2p": 97, "the rest": 2}, "shares_within_0.3_eV_of_the_conduction_band_bottom_percent": {"As 4s": 39, "O 2p": 36, "P 3p": 2, "the rest": 23}, "shares_of_the_highest_filled_state_percent": {"O 2p": 99, "the rest": 1}, "shares_of_the_lowest_empty_state_percent": {"As 4s": 38, "O 2p": 35, "P 3p": 1, "the rest": 26}}, "structure": {"cell": {"a": 6.379, "b": 7.843, "c": 6.536, "beta": 114.58}, "sites": [["As", "4a", 0, 0, 0], ["P", "4e", 0, 0.3256, 0.25], ["O", "4e", 0, 0.9145, 0.25], ["O", "8f", 0.1001, 0.2118, 0.1201], ["O", "8f", 0.1912, 0.439, 0.4137]], "relaxed_in": "r²SCAN", "starting_structure": "a calculated one from the Alexandria database"}, "ground_state": {"method": "r²SCAN", "program": "our DFT code", "energy_above_hull_meV_per_atom": 14, "magnetic_order": "none"}, "notes_on_the_results": {"notes": ["The remaining notes are on the crystal's structure and ground state.", "The crystal lies 14 meV per atom above another structure of this formula, a measured one (COD 9012344) in space group P2_12_12_1."]}, "run_times": {"this_property": ["Our DFT code, r²SCAN single point with density of states (14 atoms, 180 k-points, 1,440-point k-mesh for the density of states): 23 s on 16 vCPUs (AMD EPYC)."]}}